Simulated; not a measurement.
{"property": "core-level binding energies and their shifts (XPS)", "surface": "hydroxylated monoclinic ZrO₂(-111), with 4.5 bridging OH per nm²", "species": "What this step leaves on the surface.", "step": "Oxidant's insertion, on hydroxylated monoclinic ZrO₂(-111), with 4.5 bridging OH per nm²: first Zr(NMe₂)₄ binds at O–H and loses NMe₂ as HNMe₂; and in this step O₃ enters a C–H bond of the grafted group's NMe₂", "equation": "O–Zr(NMe₂)₃* + O₃ → O–Zr(NMe₂)₂(NMeCH₂–OOOH)*", "notation": "A star marks what is bound to the surface. The atoms before a grafted atom count the surface's hydrogens that its ligands have taken, and it may be bonded to more. NMe₂ is dimethylamido.", "molecules": ["Zr(NMe₂)₄, tetrakis(dimethylamido)zirconium (TDMAZ)", "O₃, ozone"], "structure_from": "r²SCAN+rVV10 in our DFT code relaxed it, after a search with a learned potential. In that functional the step's energy is -2.66 eV, where a negative one is downhill. That doesn't show that the step occurs, and the product may have lower forms.", "series": ["Core levels after a step on several surfaces: first Zr(NMe₂)₄ binds at X–H and loses NMe₂ as HNMe₂; and in this step O₃ enters a C–H bond of the grafted group's NMe₂, changing the surface", "Core levels after a step on hydroxylated monoclinic ZrO₂(-111), with 4.5 bridging OH per nm²: first ZrL₄ binds at O–H and loses L as HL; and in this step O₃ enters a C–H bond of the grafted group's L, changing the ligand L", "Core levels after a step on hydroxylated monoclinic ZrO₂(-111), with 4.5 bridging OH per nm²: first a precursor of Zr binds at O–H and loses NMe₂ as HNMe₂; and in this step O₃ enters a C–H bond of the grafted group's NMe₂, changing the rest of the precursor"], "slab": "The slab was cut from the bulk crystal, with 3 trilayers, of which the lowest is held. Water was split on it, at places that were sought with the learned potential PET-MAD and ranked in r²SCAN+rVV10. Its back has the same ending, which is held too. Here its cell has 81 O, 37 Zr, 29 H, 6 C and 3 N in all, on 1.33 nm², which makes 0.75 of the added species per nm². Every OH bridges two Zr, whereas half of those on the like face of HfO₂ are terminal, so the two differ in their sites as well as their cation.", "definition": "A binding energy is the energy that takes one electron out of that atom's core shell, with the other electrons relaxed and the nuclei held, as in the main line of an X-ray photoelectron spectrum (XPS). It counts from the clean face's vacuum level, with the substrate's own lines held where they are on the clean face, as spectra are aligned in practice. A measured spectrum counts from the sample's Fermi level, and so lies several eV lower, so it's the distances between the lines here, the substrate's included, that compare with one. A shift is this line less the other, so that a positive one is a higher binding energy. Its initial-state part is the change in the depth of the shell's Kohn–Sham level without a hole, and its final-state part is the rest, which is negative where the hole is better screened. Satellites, multiplets and vibrations are left out.", "method": "Plane-wave PAW DFT in VASP 6.6.1, in r²SCAN, HSE06 and PBEsol, all on that one structure, with a cutoff of 450 eV, real-space projectors, Gaussian smearing of 0.05 eV, the Γ point, and the Coulomb kernel cut off across the vacuum. The PAW files are O, Zr_sv, H, C and N_GW. Each energy is the difference of two self-consistent total energies, with and without the hole (ΔSCF). The hole is spherical and has no spin, and the rest of the core is frozen. The runs have no spin. The electron leaves the slab. Our own classical correction turns the thin slab, with a hole in every cell, into a thick solid with one hole. It treats the hole as a charge in a layered dielectric (after Komsa and Pasquarello, Phys. Rev. Lett. 110, 095505, 2013), whose permittivity is the slab's own answer to a field in r²SCAN. With a hole the bands' fillings are held, with few or no empty bands, so VASP's warnings of too few bands and of their order are expected. The energy is minimised until a step gains under 3 meV, or for at most 16 steps (twice, if those still gain over 30), in PBEsol from the ground state's orbitals, and then in each other functional from the last one's. That aims at the state which grows out of the ground state, though where the hole pulls an empty level down, electrons can drift into it. Charges are Bader's, from critic2, and count the hole's own. They're only a rough guide to a shift, since a hole makes its atom's basin swell, and the border between two atoms of one element moves easily. So a species' gain of Bader electrons overstates what the hole draws from the slab, most of all where its atom is bonded to the surface. A bond here is a distance within about 0.4 Å of the sum of two covalent radii.", "scale": "The calculation gives only differences, so each functional is made to match one measured line of each element, which no shift depends on: Zr 3d5/2 at 178.8 eV from the Fermi level in zirconium (as given by the X-Ray Data Booklet), with HSE06 made to match r²SCAN on ZrCl4 gas instead; N 1s at 405.52 eV in NH3 gas (as given by Jana and Herbert, 2023); O 1s at 539.9 eV in H2O gas (as given by Ozaki et al., 2016); C 1s at 290.84 eV in CH4 gas (as given by Wang and Chong, 2025). ", "known_errors": "Our lab check was on OH, water and small molecules on oxides, half of them on TiO₂. r²SCAN missed 14 measured shifts between two lines of one element in one sample by 0.30 eV on average, or 11% of their mean size (HSE06 by 0.31 eV and PBEsol by 0.29 eV), and by 1.1 at most, and had the right sign in 14 of the 14 of 0.2 eV or more. It missed 4 distances between lines of unlike elements by 0.34 eV on average, or 0.16% (HSE06 by 0.26 eV and PBEsol by 0.53 eV), and by 0.5 at most. That met our own marks. It had no case like this one, with such a species on this sort of substrate, so these values' errors may be larger. A transition metal's own line in a compound is less sure: r²SCAN missed 6 measured shifts of Ti, Cr, Fe and Co between gases by 0.45 eV on average, or 18% (HSE06 by 0.30 eV). The scale of Zr is set in a metallic crystal, and carries over to other materials less well. On such scales r²SCAN's binding energies of gases were off from measurements by -0.1 to +0.1 eV for Sn, -1.2 to -0.3 eV for Ti, -1.1 to -0.3 eV for Cr, +0.3 to +0.4 eV for Fe and +0.2 to +0.9 eV for Co (at most 0.3%), and no other element was tested. A distance between such a line and another element's has that error too, and shifts between like compounds should be surer. On the molecules by which we chose the PAW files, r²SCAN's shifts differed on average from those of all-electron PySCF, whose whole core relaxes, by 0.05 eV for Zr (2%; 4 molecules; 0.05 eV in the final-state part alone), 0.04 eV for N (1%; 8 molecules; 0.02 eV in the final-state part alone), 0.03 eV for O (2%; 8 molecules; 0.05 eV in the final-state part alone) and 0.05 eV for C (1%; 10 molecules; 0.03 eV in the final-state part alone). In tests on a few insulators and semiconductors, a line moved by 0.03 eV on average and 0.16 at most with the holes twice as far apart, at the same coverage (21 holes, in PBEsol); by 0.03 eV on average and 0.10 at most with a thicker slab (9 holes, in PBEsol); by 0.01 eV on average and 0.08 at most with a finer k-mesh (15 holes, in PBEsol); by 0.03 eV on average and 0.13 at most with a cutoff of 600 eV and exact projectors (9 holes, in r²SCAN). Between our thin slabs of one compound, the distance of the substrate's own lines from each other varies by up to about 0.4 eV (0.7 in SrTiO₃). No shift of a surface species from a free molecule was checked against measurements, and such a one also has the error of the face's vacuum level. The lines are for this coverage, and include the field of the species in the other cells. In three PBEsol tests outside metals, a quarter of the coverage moved a line by 0.14 to 0.37 eV, or 14 to 27% of the species' change to the vacuum level. A line also depends on its structure: bonds 0.02 Å shorter moved one molecule's Hf 4f by 0.22 eV.", "substrate": {"about": "Its own lines are of a hole on one atom near the clean slab's middle, which is only 5 Å under its outermost atoms, moved by their initial-state shifts to the mean of that element's atoms there.", "binding_energy_eV": {"Zr 3d5/2": {"r²SCAN": 186.1, "HSE06": 186.12, "PBEsol": 185.78}, "O 1s": {"r²SCAN": 534.66, "HSE06": 534.63, "PBEsol": 534.83}}, "standard_deviation_of_those_atoms'_levels_in_r²SCAN_eV": {"Zr": 0.05, "O": 0.22}, "electronic_permittivity_in_the_slab's_middle_in_r²SCAN": 4.9, "change_of_the_vacuum_level_from_the_clean_face's_in_r²SCAN_eV": -0.28}, "lines": [{"line": "Zr 3d5/2", "atom": "Zr1", "which_is": "Zr in C6H18N3O3Zr, bonded to 3 N, and to 2 O of the surface", "atoms_like_it_with_itself": 1, "bond_lengths_ang": {"N": [2.09, 2.2, 2.23], "surface O": [1.91, 2.2]}, "height_over_the_clean_face's_outermost_heavy_atom_ang": 1.2, "binding_energy_eV": {"r²SCAN": 185.41, "HSE06": 185.41, "PBEsol": 185.12}, "shifts": [{"from": "the substrate's own line", "eV": {"r²SCAN": -0.69, "HSE06": -0.71, "PBEsol": -0.66}, "initial-state_part_in_r²SCAN_eV": -0.68, "final-state_part_in_r²SCAN_eV": -0.01}, {"from": "free Zr(NMe2)4's Zr bonded to 4 N", "eV": {"r²SCAN": 0.19, "HSE06": 0.19, "PBEsol": 0.19}, "initial-state_part_in_r²SCAN_eV": 1.07, "final-state_part_in_r²SCAN_eV": -0.88}], "in_r²SCAN": {"bader_charge_without_and_with_the_hole_e": [2.43, 2.38], "species'_gain_of_bader_electrons_with_the_hole": 0.41, "correction_for_the_hole's_images_already_included_eV": 2.73}}, {"line": "N 1s", "atom": "N2", "which_is": "N in C6H18N3O3Zr, bonded to 2 C and Zr, and to Zr of the surface", "atoms_like_it_with_itself": 2, "bond_lengths_ang": {"C": [1.47, 1.48], "Zr": [2.2], "surface Zr": [2.45]}, "height_over_the_clean_face's_outermost_heavy_atom_ang": 1.1, "binding_energy_eV": {"r²SCAN": 402.78, "HSE06": 402.88, "PBEsol": 402.94}, "shifts": [{"from": "free Zr(NMe2)4's N bonded to 2 C and Zr", "eV": {"r²SCAN": -0.06, "HSE06": 0.01, "PBEsol": -0.07}, "initial-state_part_in_r²SCAN_eV": 1.0, "final-state_part_in_r²SCAN_eV": -1.06}], "in_r²SCAN": {"bader_charge_without_and_with_the_hole_e": [-1.3, -1.22], "species'_gain_of_bader_electrons_with_the_hole": 0.22, "range_of_the_like_atoms'_initial-state_shifts_from_this_one_eV": [0.0, 0.08], "correction_for_the_hole's_images_already_included_eV": 2.69}}, {"line": "O 1s", "atom": "O3", "which_is": "O in C6H18N3O3Zr, bonded to H and O", "atoms_like_it_with_itself": 1, "bond_lengths_ang": {"H": [0.99], "O": [1.43]}, "hydrogen_bonds": ["accepted from O, 1.86 Å from the H", "donated to O, 1.96 Å from the H"], "height_over_the_clean_face's_outermost_heavy_atom_ang": 1.2, "doubt": "Its energy was slow to settle, probably as electrons drifted into a level that the hole pulls down. So every functional's value may include some or all of that transfer, and a measured line may be split, or lie higher. ", "binding_energy_eV": {"r²SCAN": 538.69, "HSE06": 538.96, "PBEsol": 538.71}, "shifts": [{"from": "the substrate's own line", "eV": {"r²SCAN": 4.03, "HSE06": 4.33, "PBEsol": 3.89}, "initial-state_part_in_r²SCAN_eV": 3.15, "final-state_part_in_r²SCAN_eV": 0.88}, {"from": "free O3's O bonded to O", "eV": {"r²SCAN": -3.06, "HSE06": -2.79, "PBEsol": -3.06}, "initial-state_part_in_r²SCAN_eV": -0.8, "final-state_part_in_r²SCAN_eV": -2.26}], "in_r²SCAN": {"bader_charge_without_and_with_the_hole_e": [-0.67, -0.48], "species'_gain_of_bader_electrons_with_the_hole": 0.2, "correction_for_the_hole's_images_already_included_eV": 2.69}}, {"line": "C 1s", "atom": "C4", "which_is": "C in C6H18N3O3Zr, bonded to 3 H and N", "atoms_like_it_with_itself": 5, "bond_lengths_ang": {"H": [1.09, 1.1, 1.1], "N": [1.45]}, "height_over_the_clean_face's_outermost_heavy_atom_ang": 4.4, "binding_energy_eV": {"r²SCAN": 290.45, "HSE06": 290.49, "PBEsol": 290.44}, "shifts": [{"from": "free Zr(NMe2)4's C bonded to 3 H and N (the mean of 8 such atoms, at 290.89 eV in r²SCAN, which lie from 290.81 to 290.98)", "eV": {"r²SCAN": -0.44, "HSE06": -0.43, "PBEsol": -0.43}, "initial-state_part_in_r²SCAN_eV": 0.42, "final-state_part_in_r²SCAN_eV": -0.86}], "in_r²SCAN": {"bader_charge_without_and_with_the_hole_e": [0.41, -0.74], "species'_gain_of_bader_electrons_with_the_hole": 0.19, "range_of_the_like_atoms'_initial-state_shifts_from_this_one_eV": [-0.15, 0.42], "correction_for_the_hole's_images_already_included_eV": 3.09}}, {"line": "O 1s", "atom": "O5", "which_is": "O in C6H18N3O3Zr, bonded to C and O", "atoms_like_it_with_itself": 1, "bond_lengths_ang": {"C": [1.45], "O": [1.47]}, "height_over_the_clean_face's_outermost_heavy_atom_ang": 1.4, "doubt": "Its energy was slow to settle, probably as electrons drifted into a level that the hole pulls down. So every functional's value may include some or all of that transfer, and a measured line may be split, or lie higher. ", "binding_energy_eV": {"r²SCAN": 538.17, "HSE06": 538.46, "PBEsol": 538.27}, "shifts": [{"from": "the substrate's own line", "eV": {"r²SCAN": 3.51, "HSE06": 3.83, "PBEsol": 3.44}, "initial-state_part_in_r²SCAN_eV": 2.98, "final-state_part_in_r²SCAN_eV": 0.53}, {"from": "free O3's O bonded to O", "eV": {"r²SCAN": -3.58, "HSE06": -3.29, "PBEsol": -3.5}, "initial-state_part_in_r²SCAN_eV": -0.97, "final-state_part_in_r²SCAN_eV": -2.61}], "in_r²SCAN": {"bader_charge_without_and_with_the_hole_e": [-0.59, -0.37], "species'_gain_of_bader_electrons_with_the_hole": 0.2, "correction_for_the_hole's_images_already_included_eV": 2.7}}, {"line": "O 1s", "atom": "O6", "which_is": "O in C6H18N3O3Zr, bonded to 2 O", "atoms_like_it_with_itself": 1, "bond_lengths_ang": {"O": [1.43, 1.47]}, "height_over_the_clean_face's_outermost_heavy_atom_ang": 2.1, "doubt": "Its energy was slow to settle, probably as electrons drifted into a level that the hole pulls down. So every functional's value may include some or all of that transfer, and a measured line may be split, or lie higher. ", "binding_energy_eV": {"r²SCAN": 539.62, "HSE06": 540.11, "PBEsol": 539.53}, "shifts": [{"from": "the substrate's own line", "eV": {"r²SCAN": 4.96, "HSE06": 5.47, "PBEsol": 4.7}, "initial-state_part_in_r²SCAN_eV": 4.44, "final-state_part_in_r²SCAN_eV": 0.52}, {"from": "free O3's O bonded to 2 O", "eV": {"r²SCAN": -7.67, "HSE06": -7.41, "PBEsol": -7.72}, "initial-state_part_in_r²SCAN_eV": -4.53, "final-state_part_in_r²SCAN_eV": -3.14}], "in_r²SCAN": {"bader_charge_without_and_with_the_hole_e": [-0.06, 0.0], "species'_gain_of_bader_electrons_with_the_hole": 0.24, "correction_for_the_hole's_images_already_included_eV": 2.73}}, {"line": "N 1s", "atom": "N7", "which_is": "N in C6H18N3O3Zr, bonded to 2 C and Zr", "atoms_like_it_with_itself": 1, "bond_lengths_ang": {"C": [1.45, 1.45], "Zr": [2.09]}, "height_over_the_clean_face's_outermost_heavy_atom_ang": 3.2, "binding_energy_eV": {"r²SCAN": 402.36, "HSE06": 402.39, "PBEsol": 402.55}, "shifts": [{"from": "free Zr(NMe2)4's N bonded to 2 C and Zr", "eV": {"r²SCAN": -0.49, "HSE06": -0.48, "PBEsol": -0.46}, "initial-state_part_in_r²SCAN_eV": 0.43, "final-state_part_in_r²SCAN_eV": -0.92}], "in_r²SCAN": {"bader_charge_without_and_with_the_hole_e": [-1.29, -1.21], "species'_gain_of_bader_electrons_with_the_hole": 0.22, "correction_for_the_hole's_images_already_included_eV": 2.93}}, {"line": "C 1s", "atom": "C8", "which_is": "C in C6H18N3O3Zr, bonded to 2 H, N and O", "atoms_like_it_with_itself": 1, "bond_lengths_ang": {"H": [1.09, 1.1], "N": [1.43], "O": [1.45]}, "height_over_the_clean_face's_outermost_heavy_atom_ang": 1.7, "binding_energy_eV": {"r²SCAN": 291.78, "HSE06": 291.91, "PBEsol": 291.68}, "shifts": [{"from": "free Zr(NMe2)4's C bonded to 3 H and N (the mean of 8 such atoms, at 290.89 eV in r²SCAN, which lie from 290.81 to 290.98)", "eV": {"r²SCAN": 0.89, "HSE06": 0.99, "PBEsol": 0.81}, "initial-state_part_in_r²SCAN_eV": 2.14, "final-state_part_in_r²SCAN_eV": -1.25}], "in_r²SCAN": {"bader_charge_without_and_with_the_hole_e": [0.8, -0.29], "species'_gain_of_bader_electrons_with_the_hole": 0.17, "correction_for_the_hole's_images_already_included_eV": 2.72}}, {"line": "Zr 3d5/2", "atom": "Zr9", "which_is": "surface Zr bonded to 6 O, and to N of the species", "atoms_like_it_with_itself": 2, "bond_lengths_ang": {"O": [2.07, 2.08, 2.09, 2.15, 2.23, 2.3], "species N": [2.46]}, "height_over_the_clean_face's_outermost_heavy_atom_ang": -1.5, "binding_energy_eV": {"r²SCAN": 186.04, "HSE06": 186.08, "PBEsol": 185.71}, "shifts": [{"from": "the substrate's own line", "eV": {"r²SCAN": -0.07, "HSE06": -0.04, "PBEsol": -0.08}, "initial-state_part_in_r²SCAN_eV": -0.07, "final-state_part_in_r²SCAN_eV": 0.0}], "in_r²SCAN": {"bader_charge_without_and_with_the_hole_e": [2.65, 2.68], "range_of_the_like_atoms'_initial-state_shifts_from_this_one_eV": [0.0, 0.26], "correction_for_the_hole's_images_already_included_eV": 2.43}}, {"line": "O 1s", "atom": "O10", "which_is": "surface O bonded to 3 Zr, and to Zr of the species", "atoms_like_it_with_itself": 1, "bond_lengths_ang": {"Zr": [2.21, 2.23, 2.34], "species Zr": [2.2]}, "height_over_the_clean_face's_outermost_heavy_atom_ang": -0.9, "binding_energy_eV": {"r²SCAN": 534.56, "HSE06": 534.6, "PBEsol": 534.72}, "shifts": [{"from": "the substrate's own line", "eV": {"r²SCAN": -0.1, "HSE06": -0.04, "PBEsol": -0.11}, "initial-state_part_in_r²SCAN_eV": -0.03, "final-state_part_in_r²SCAN_eV": -0.07}], "in_r²SCAN": {"bader_charge_without_and_with_the_hole_e": [-1.37, -0.85], "correction_for_the_hole's_images_already_included_eV": 2.5}}, {"line": "O 1s", "atom": "O11", "which_is": "surface O bonded to Zr, and to Zr of the species", "atoms_like_it_with_itself": 1, "bond_lengths_ang": {"Zr": [2.09], "species Zr": [1.91]}, "hydrogen_bonds": ["accepted from O, 2.02 Å from the H"], "height_over_the_clean_face's_outermost_heavy_atom_ang": 0.4, "binding_energy_eV": {"r²SCAN": 534.44, "HSE06": 534.4, "PBEsol": 534.6}, "shifts": [{"from": "the substrate's own line", "eV": {"r²SCAN": -0.23, "HSE06": -0.23, "PBEsol": -0.23}, "initial-state_part_in_r²SCAN_eV": -0.19, "final-state_part_in_r²SCAN_eV": -0.04}], "in_r²SCAN": {"bader_charge_without_and_with_the_hole_e": [-1.24, -0.77], "correction_for_the_hole's_images_already_included_eV": 2.61}}], "agreement_of_the_functionals": {"shifts_whose_sign_they_agree_on": 12, "shifts_whose_sign_they_disagree_on": 0, "other_shifts_within_0.1_eV_of_zero_in_one_or_more": 3, "their_mean_span": "0.19 eV, or 10% of the shifts' mean size"}, "clean_face's_top_atoms'_binding_energies_in_r²SCAN_eV": ["O bonded to H and 2 Zr, 0.0 Å deep: 535.68", "O bonded to H and 2 Zr, 0.3 Å deep: 536.22", "Zr bonded to 7 O, 1.2 Å deep: 186.55", "O bonded to 3 Zr, 1.2 Å deep: 534.07", "Zr bonded to 6 O, 1.7 Å deep: 185.88", "O bonded to 4 Zr, 2.6 Å deep: 534.58", "Zr bonded to 7 O, 2.0 Å deep: 186.24", "O bonded to 3 Zr, 1.8 Å deep: 534.34", "O bonded to 3 Zr, 2.8 Å deep: 534.17"], "structure": {"about": "In Å, with z along the outward normal. The atoms with lines are numbered, and the rest of the species and the slab's nearest atoms follow.", "cell_ang": [[11.97, 0.0, 0.0], [-4.981, 11.115, 0.0], [0.0, 0.0, 26.0]], "atoms": ["Zr1 0.00 0.00 0.00", "N2 0.85 2.03 -0.04", "O3 3.75 -4.37 0.05", "C4 0.43 -0.01 3.19", "O5 1.37 -4.28 0.17", "O6 2.63 -4.36 0.92", "N7 -0.40 -0.24 2.03", "C8 0.70 -3.04 0.50", "Zr9 1.01 -2.00 -2.70", "O10 0.58 0.12 -2.12", "O11 -1.72 -0.03 -0.83", "C -1.70 -0.76 2.44", "H -1.61 -1.72 2.97", "H -2.21 -0.06 3.12", "H -2.35 -0.92 1.57", "H -0.04 0.71 3.88", "H 1.40 0.39 2.91", "H 0.60 -0.93 3.77", "C -0.33 2.84 0.33", "C 1.95 2.45 0.84", "H -1.20 2.61 -0.30", "H -0.13 3.91 0.22", "H -0.61 2.65 1.37", "H 2.78 1.74 0.81", "H 2.33 3.44 0.56", "H 1.61 2.52 1.88", "N 1.14 -1.90 -0.24", "C 2.31 -1.28 0.39", "H 0.81 -2.90 1.58", "H -0.33 -3.29 0.25", "H 4.06 -3.44 -0.05", "H 2.54 -0.32 -0.09", "H 2.17 -1.15 1.47", "H 3.22 -1.87 0.26", "H 3.00 -5.75 -0.95", "H 4.68 -1.28 -0.86", "O 5.05 -2.13 -1.13", "H -2.67 -1.79 -1.09", "O 0.98 -2.32 -4.74", "O -0.29 -3.52 -2.11", "O 2.99 -1.35 -2.85", "Zr -1.62 0.45 -2.86", "O 3.26 1.09 -1.49", "H 3.81 1.74 -1.04", "O 2.21 -3.77 -2.55", "Zr 1.48 2.11 -2.41", "O -1.09 -1.48 -3.49", "O 0.40 3.93 -2.15", "H -1.73 -5.08 -0.78", "O -0.32 2.04 -3.68", "O -3.59 -0.14 -2.78", "O 2.47 -6.37 -1.49", "O -2.67 2.28 -2.71", "Zr 0.72 -5.41 -2.37", "Zr 4.15 -3.18 -2.93", "O 2.51 1.25 -4.01", "O -3.17 -2.54 -1.46", "O 2.93 3.67 -2.37"]}, "run_times": ["the ground state of a slab in VASP, in PBEsol and then r²SCAN and then HSE06, with its answer to a field (156 atoms): 3,892 s on 16 vCPUs (AMD EPYC).", "a core hole of a slab in VASP, in PBEsol and then r²SCAN and then HSE06, 11 runs (156 atoms): 2,541 to 3,988 s each on 16 vCPUs (AMD EPYC, Intel Xeon)."]}